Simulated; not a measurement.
{"formula": "SiP", "space_group": "Cmc2_1", "property": "relaxed structure and ground state", "method": {"name": "r²SCAN+D3", "program": "dft", "in_general": "The crystal is relaxed with density functional theory in a plane-wave PAW code, using r²SCAN+D3, with spin. That is r²SCAN, a meta-GGA functional, with the D3(BJ) correction for dispersion forces. DFT starts from a learned potential's guess (PET-MAD or PET-OMat) where that lies near the starting structure, and from the starting structure too where the guess goes far. A few collinear magnetic orders are tried wherever a moment survives, and the relaxation keeps the starting symmetry unless such an order lowers it. All this is at 0 K, for perfectly ordered crystals, without zero-point energy, spin–orbit coupling or a Hubbard U. D3 adds an attraction between pairs of atoms, whose strength goes by their elements and their numbers of neighbours. It is used with Becke–Johnson damping and without its three-body term. D4 has one, but its pair terms differ too, since they depend on charges and have other fitted numbers. In the binding between layers, chains or molecules, that difference outweighed the triples in about half of 38 crystals that we compared. For some elements the pairs' strength can change abruptly with the number of neighbours, which put steps of up to 75 meV per atom in the energies of their measured crystals as we scaled the cells. Such steps turned up with Cr, Mn, Fe, Co, Ni, Ge, Mo, Tc, Ru, Pd, In, Sn, W, Re, Tl and Pb, though seldom with some of them."}, "structure": {"cell": {"a": 3.51, "b": 20.463, "c": 13.713}, "sites": [["Si", "4a", 0, 0.06, 0], ["Si", "4a", 0, 0.1708, 0.0419], ["Si", "4a", 0, 0.202, 0.6137], ["Si", "4a", 0, 0.2049, 0.4435], ["Si", "4a", 0, 0.4326, 0.9284], ["Si", "4a", 0, 0.4357, 0.0987], ["P", "4a", 0, 0.0003, 0.641], ["P", "4a", 0, 0.1138, 0.3511], ["P", "4a", 0, 0.2312, 0.9012], ["P", "4a", 0, 0.3105, 0.6432], ["P", "4a", 0, 0.3444, 0.1909], ["P", "4a", 0, 0.4588, 0.3986]], "relaxed_in": "r²SCAN+D3", "starting_structure": "a measured one from the Crystallography Open Database", "before_relaxation": {"space_group": "Cmc2_1", "cell": {"a": 3.526, "b": 20.563, "c": 13.666}, "sites": [["Si", "4a", 0, 0.06, 0], ["Si", "4a", 0, 0.1707, 0.0422], ["Si", "4a", 0, 0.2019, 0.6147], ["Si", "4a", 0, 0.2048, 0.443], ["Si", "4a", 0, 0.4326, 0.9279], ["Si", "4a", 0, 0.4358, 0.0994], ["P", "4a", 0, 0.0003, 0.6423], ["P", "4a", 0, 0.1138, 0.3497], ["P", "4a", 0, 0.231, 0.9001], ["P", "4a", 0, 0.3104, 0.6447], ["P", "4a", 0, 0.3445, 0.1928], ["P", "4a", 0, 0.4588, 0.3975]]}}, "values": {"volume_Å3_per_atom": 20.52, "density_g_per_cm3": 2.39, "formation_energy_eV_per_atom": -0.173, "band_gap_eV": 1.4, "least_direct_gap_eV": 1.55, "magnetic_order": "none"}, "measured": ["Measured at an unlisted temperature: a = 3.526 Å, b = 20.563 Å and c = 13.666 Å (Li et al., CrystEngComm, 2017; COD 7229436). The relaxed volume is 0.6% smaller. In the measured cell, the relaxed fractional coordinates put every atom within 0.03 Å of its measured place."], "notes_on_the_results": {"notes": ["Relaxed SiP: space group Cmc2_1, 24 atoms in the primitive cell, 20.52 Å³ per atom, 2.39 g/cm³", "Neighbours: Si1, Si2, Si3, Si4, Si5 and Si6 have 3 P at 2.25 to 2.29 Å and 1 Si at 2.33 to 2.34 Å [SiP₃, with angles of 101 to 115°]. P1, P2, P3, P4, P5 and P6 have 3 Si at 2.25 to 2.29 Å.", "The strongest bonds, judged by their lengths, form layers, and the shortest contact between those is P–P at 3.69 Å.", "Formation energy: −0.173 eV per atom, from Si (space group Fd-3m) and black P (space group Cmce; measured enthalpies usually start from red P or else from white P, which lies higher).", "Magnetism: no moments survive from a start with parallel spins.", "Band gap (r²SCAN+D3): 1.40 eV, indirect, from a point near k = (0.07, 0.11, 0) to a point near k = (0.36, 0.93, 0). The least direct gap is 1.55 eV, at a point near k = (0, 0.28, 0). Here k is in the reciprocal axes of the conventional cell."]}, "run_times": {"this_calculation": ["r²SCAN+D3 single point (24 atoms, 20 k-points, spin-polarised): 94 s on 4 vCPUs (Intel Xeon).", "r²SCAN+D3 relaxation, 2 runs (24 atoms): 28 s (20 k-points, 7 steps) and 70 s (135 k-points, 2 steps) on 16 vCPUs.", "r²SCAN+D3 single point with band energies, 3 runs (24 atoms, 20 k-points): from 12 s (bands at 15 k-points) to 51 s (bands at 67 k-points) on 16 vCPUs, summing to 85 s.", "s-dftd3, D3 dispersion energies at several volumes (24 atoms): 1 s on 4 vCPUs (Intel Xeon).", "Together these used 55 vCPU-minutes."]}}